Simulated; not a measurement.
{"formula": "Ac2AgPuO8", "space_group": "P-1", "property": "relaxed structure and formation energy", "method": {"name": "r²SCAN", "program": "dft", "known_error": "On compounds of Pa to Cm in our tests, with or without rVV10, it missed over 50 measured formation enthalpies by 0.07 to 0.08 eV per atom and 147 volumes by 2.2% on average."}, "notes": ["A learned potential took the relaxation's first steps, and DFT finished it. No distortion of lower symmetry was looked for, except any that an order of spins or orbitals brings, so the crystal may be unstable against one.", "The values with spin–orbit coupling rest on a further run, with no atom moved and the spins started along c. All the others leave it out. With Pa to Cm we haven't tested the coupling's effect on the formation energy against measurement, and it can differ much between functionals and between programs.", "The hull is built from a list of measured and predicted phases of these elements, in the same method. Most of those were relaxed by a learned potential and then loosely by DFT, which in a few left the potential's cell as it was.", "In our tests the cohesive energies of 22 transition metals missed by 0.4 eV per atom on average, and a compound carries its elements' errors in proportion.", "In our tests the cohesive energies of Th to Cm missed by up to 1 eV per atom.", "The density takes Pu's mass number as 244.", "A label such as O1 counts that element's sites, in the structure's order.", "The formation energy is relative to fcc Ag, fcc Ac, distorted δ-Pu (not its usual form, antiferromagnetic in r²SCAN, unlike the real metal) and O₂ molecules.", "Our list of phases has no other structure of this formula, so none was compared.", "A partly filled 5f shell has several states in r²SCAN, and a calculation can end in one that is up to 0.1 eV per atom above the lowest, with another gap and another ranking of the magnetic orders.", "The moments on plutonium are the spins alone, without the orbital moment, which opposes the spin and is usually as large or larger. The real moments on plutonium, and their order, may be quite different, or they may vanish.", "Actinium and plutonium have no stable isotopes, so this crystal is radioactive.", "r²SCAN can choose the wrong magnetic order, or give one to a crystal that really has none."], "caution": "Some of these results are doubtful; see the notes after them.", "values": {"formation_energy_eV_per_atom": -2.479, "energy_above_hull_meV_per_atom": 62, "cohesive_energy_eV_per_atom": 5.47, "band_gap_eV": 1.17, "gap_is_direct": false, "least_direct_gap_eV": 1.23, "density_g_per_cm3": 8.18, "volume_Å3_per_atom": 15.8, "magnetic_order": "ferromagnetic", "kind_of_order_is_decided_in_this_method": false, "net_moment_μB_per_formula_unit": 1.0, "formation_energy_with_spin_orbit_eV_per_atom": -2.522, "band_gap_with_spin_orbit_eV": 1.1, "dimensions_of_bonding": 3, "is_polar": false, "nearest_neighbours_Å": {"Pu–O": 1.86, "Ag–O": 1.97, "Ac–O": 2.41}, "neighbours": {"Ag": "4 O (2 at 1.97 and 2 at 2.03 Å) and 4 Ac (2 at 3.54 and 2 at 3.55 Å) [AgO₄ square]", "Ac": "8 O at 2.41 to 2.96 Å and 2 Ag at 3.54 and 3.55 Å", "Pu": "6 O (2 at 1.86, 2 at 1.92 and 2 at 2.35 Å) [PuO₆ octahedron, uneven bonds, angles 80 to 100°]", "O1": "1 Ag at 2.03 Å, 1 Pu at 2.35 Å and 2 Ac at 2.60 and 2.76 Å", "O2": "1 Pu at 1.86 Å and 2 Ac at 2.75 and 2.96 Å", "O3": "1 Ag at 1.97 Å and 2 Ac at 2.41 and 2.43 Å", "O4": "1 Pu at 1.92 Å and 2 Ac at 2.56 and 2.62 Å"}, "shortest_distances_of_other_pairs_Å": {"Ac–Pu": 3.84, "Ag–Pu": 3.92, "Ac–Ac": 3.93}, "lowest_mixture_of_other_formulas": [{"formula": "AcPuO4", "space_group": "C2/c", "share_of_atoms": 0.5, "formation_energy_eV_per_atom": -3.421, "structure_is_from": "our own calculations"}, {"formula": "AcAgO3", "space_group": "Pbcm", "share_of_atoms": 0.417, "formation_energy_eV_per_atom": -1.987, "structure_is_from": "Alexandria"}, {"formula": "O2", "space_group": "C2/m", "share_of_atoms": 0.083, "formation_energy_eV_per_atom": -0.028, "structure_is_from": "the Materials Project"}], "energy_above_that_mixture_meV_per_atom": 62}, "structure": {"cell": {"a": 4.621, "b": 5.386, "c": 7.84, "alpha": 80.18, "beta": 85.26, "gamma": 81.03}, "sites": [["Ag", "1a", 0, 0, 0], ["Ac", "2i", 0.4562, 0.4289, 0.7664], ["Pu", "1b", 0, 0, 0.5], ["O", "2i", 0.0234, 0.1784, 0.7504], ["O", "2i", 0.1098, 0.2754, 0.3452], ["O", "2i", 0.3414, 0.7458, 0.9548], ["O", "2i", 0.3782, 0.7915, 0.4976]], "relaxed_in": "r²SCAN", "before_relaxation": {"source": "a calculated one from the Alexandria database", "space_group": "P-1", "cell": {"a": 4.674, "b": 5.449, "c": 7.871, "alpha": 80.89, "beta": 85.74, "gamma": 81.28}, "sites": [["Ag", "1a", 0, 0, 0], ["Ac", "2i", 0.4606, 0.4362, 0.7636], ["Pu", "1b", 0, 0, 0.5], ["O", "2i", 0.0354, 0.1774, 0.7475], ["O", "2i", 0.1119, 0.2748, 0.3441], ["O", "2i", 0.3375, 0.7367, 0.9606], ["O", "2i", 0.3779, 0.7895, 0.4966]]}}, "notes_on_the_results": {"notes": ["Another state ties with parallel spins, which are shown by convention.", "Through its 4 O, Ag shares edges with 2 Ac, and corners with 4 Ac and 2 Pu. Through its 8 O, Ac shares edges with 1 Ag, 4 Ac and 2 Pu, and corners with 2 Ag and 2 Pu. Through its 6 O, Pu shares edges with 4 Ac, and corners with 2 Ag and 4 Ac.", "The magnetic order is undecided, since the lowest states are too close to rank with confidence.", "The gap depends on the order: in r²SCAN and on the same k-points, another state, with opposed spins and no net moment, has a gap that is 0.07 eV wider.", "The band gap is indirect, from the zone-boundary point k = (0, 0.5, 0) to the zone-boundary point k = (0.5, 0.5, 0.5). Both edges of the gap belong to the majority spin. The least direct gap within one spin lies at the zone-boundary point k = (0.5, 0.5, 0.5). r²SCAN puts the filled 5f levels of plutonium too high and the empty ones too low, so the real gap may be much wider than r²SCAN's, as it was by 1.5 to 2 eV in our tests of three dioxides. Here k is in the reciprocal axes of the conventional cell."]}, "run_times": {"relaxation_and_ground_state": ["The learned potential PET-OMat, first guess at the structure, which DFT may not use (12 atoms): 8 s on 4 vCPUs (Intel Xeon).", "r²SCAN single point, 5 runs (12 atoms): from 23 s (60 k-points, light settings) to 81 s (60 k-points, spin-polarised) on 4 vCPUs (Intel Xeon), summing to 4.9 min.", "r²SCAN single point, 18 runs (spin-polarised): from 15 s (24 atoms, 32 k-points, light settings) to 99 s (24 atoms, 30 k-points, light settings) on 16 vCPUs (Intel Xeon), summing to 15 min.", "r²SCAN relaxation (12 atoms, 60 k-points, spin-polarised, 10 steps): 76 s on 16 vCPUs (AMD EPYC).", "r²SCAN single point with band energies, 2 runs (12 atoms, 240 k-points, spin-polarised): 1.9 min (bands at 45 k-points) and 2.3 min (bands at 172 k-points) on 16 vCPUs (Intel Xeon).", "r²SCAN single point with band energies (12 atoms, 36 k-points, bands at 17 k-points, spin-polarised): 60 s on 4 vCPUs (Intel Xeon).", "r²SCAN+SOC single point with band energies (12 atoms, 36 k-points, bands at 17 k-points): 69 s on 16 vCPUs (Intel Xeon).", "Together these used 6.2 vCPU-hours."]}}